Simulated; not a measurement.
{"formula": "Li3NiOF3", "space_group": "P4/mmm", "property": "band gap", "method": {"name": "HSE06, without phonons or spin–orbit coupling", "program": "dft", "known_error": "In our tests on 44 magnetic insulators of 3d metals, HSE06 missed the measured gap, mostly an edge of absorption, by 0.7 eV on average, and was usually too wide."}, "notes": ["Whether the gap is direct is judged in the zone of the magnetic cell, which is twice as large as the crystal's primitive cell and folds its bands.", "Excitations within a partly filled d shell can absorb light far below this gap.", "The remaining notes are on the crystal's structure and ground state.", "r²SCAN+U can choose the wrong magnetic order, or give one to a crystal that really has none."], "caution": "The crystal's structure or ground state is in some doubt; see the notes after the results.", "structure": {"cell": {"a": 2.872, "c": 8.172}, "sites": [["Li", "1a", 0, 0, 0], ["Li", "2h", 0.5, 0.5, 0.2479], ["Ni", "1b", 0, 0, 0.5], ["O", "1d", 0.5, 0.5, 0.5], ["F", "1c", 0.5, 0.5, 0], ["F", "2g", 0, 0, 0.2397]], "relaxed_in": "r²SCAN+U (U = 2.4 eV on Ni)", "starting_structure": "a calculated one from the Materials Project"}, "values": {"band_gap_eV": 4.62, "gap_type": "indirect", "least_direct_gap_eV": 4.71, "sizes_of_the_largest_moments_within_atomic_spheres_μB": {"Ni": 1.69}}, "ground_state": {"method": "r²SCAN+U", "program": "dft", "energy_above_hull_meV_per_atom": 55, "band_gap_eV": 3.44, "magnetic_order": "antiferromagnetic"}, "notes_on_the_results": {"notes": ["The remaining notes are on the crystal's structure and ground state.", "Learned potentials relaxed some other structures of this formula and put them higher, and DFT didn't calculate them, so one may still be lower."]}, "run_times": {"this_property": ["HSE06 single point with band energies (16 atoms, 56 k-points, bands at 5 k-points, spin-polarised): 20 s on 16 vCPUs (Intel Xeon)."]}}